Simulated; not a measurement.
{"property": "XPS core-level shifts at a defect", "host": "bulk 2H-WS₂", "formula": "WS2", "space_group": "P6_3/mmc", "defect": "Cl on a site of S next to Mo on a site of W", "symbol": "Cl_S–Mo_W(+1)", "charge": 1, "series": ["Core-level shifts of Cl in bulk 2H-WS₂", "Core-level shifts of Mo in bulk 2H-WS₂", "Core-level shifts of the host's atoms around a guest on a site of S next to Mo on a site of W in bulk 2H-WS₂"], "method": "Every value is calculated by DFT, and not measured, in the plane-wave PAW program VASP 6.6.1. The cell has 120 sites, on the measured lattice (Schutte et al., Journal of Solid State Chemistry, 1987, doi:10.1016/0022-4596(87)90057-0), with one mean-value k-point, a cutoff of 320 eV and the PAW files Cl_GW, Mo_sv, S_GW and W_sv. The start is the lowest state of this charge in an earlier search of many sites, shapes and spins, in r²SCAN and HSE06. Its relaxation is in the meta-GGA r²SCAN, as a closed shell. That state's bonds, charges and core levels are used to choose at most three atoms, within 5.5 Å of the defect. On that structure, r²SCAN, the screened hybrid HSE06 and the GGA PBEsol give each one's binding energy as the difference of two total energies (ΔSCF), without and with a whole core hole. Its electron leaves the cell, the valence electrons relax, and the atoms and the other core electrons are held. The hole has no spin, and there is no spin–orbit coupling. Such an energy holds a constant of the PAW file, so only its shift is given, from a reference in the same supercell. Our own code aligns each cell with the perfect one by its far atoms' core levels, and takes out the potential of a charged defect's images, as Kumagai and Oba's point charges (Phys. Rev. B 89, 195205) in the crystal's calculated static permittivity. Bader charges are from critic2, with the smooth valence density summed in the whole density's basins, so they can differ from all-electron ones. The warm-ups start from neutral atoms' density, which in a charged cell draws a harmless warning from VASP's mixer (BRMIX).", "definitions": "A positive shift is to a higher binding energy. It's that between two peaks of one sample, with one Fermi level, in the limit of few defects. A defect that moves the Fermi level also moves all the peaks together, which isn't counted. A charged defect's own potential is counted, with no screening by free carriers or by a nearby defect of the other sign. The initial-state part is from the Kohn–Sham core level in the ground state, and the screening part is the rest, which is negative where the electrons screen the hole better than at the reference. The final state is the one that an SCF with a closed shell reached, and there are no satellites, widths or intensities. Few atoms lie beside a dilute defect, so a shift doesn't show that its peak could be seen. A small v is a vacancy.", "lab_check": "This method missed its lab check, whose mark was a mean miss of 25%. On 36 shifts of a host's atom with one or two known bonds changed, r²SCAN's mean miss was 0.63 eV, or 56% of the measured shifts' mean size (59% in HSE06 and 52% in PBEsol). Of the 34 that were measured at 0.3 eV or more, it gave 33 the right sign and 1 almost no shift, but it gave the smaller shift of Si–H in silicon the wrong sign. All are lines of O, C, Si, Ge or As, so no metal's line was checked, and none was measured at a lone defect in a bulk crystal. They are of the same bond at a surface, at an interface or in a film, where its strain, screening and charge differ. Our shift was too large in 13 of the 14 where our defect was charged (mostly O–H), and too small in 15 of the 22 where it was neutral. On 6 shifts between two forms of a guest, mostly in heavily doped or implanted samples, r²SCAN's mean miss was 2.55 eV (89%), with every sign right. Most of that miss is from two shifts in SiO₂ between forms of opposite charge, which it made about 2.5 times too large.", "known_error": "In our tests in r²SCAN, a cell about twice as large moved 35 shifts at 16 charged defects by a mean 0.02 eV (1.5% of their mean size) and at most 0.08, and 12 shifts at 6 neutral ones by a mean 0.04 eV (6%) and at most 0.15, at a deep defect in silicon. A cutoff of 600 eV with harder PAW files for the light elements moved 20 shifts by a mean 0.01 eV (0.7%). Like atoms' core levels in the perfect cells differ by up to 0.04 eV, and mostly by under 0.01, so a shift of under 0.1 eV means little. Searching 61 defects again, with three times the random moves, found a lower state at 7 of their 183 stable charges (4%).", "notes": ["In our test on one pair of gas molecules, the frozen core of this PAW file for Mo made the Mo 3d shift 7% larger than all-electron ΔSCF's in PySCF.", "In our tests on a few gas molecules, the frozen core of this PAW file for S made S 2p shifts about 6% larger than all-electron ΔSCF's in PySCF."], "lines": [{"line": "Cl 2p", "atom": "Cl1", "which": "the defect's own Cl", "neighbours_in_r²SCAN": "1 Mo at 2.46 Å, 2 W at 2.46 Å and 7 S at 3.16 to 3.18 Å", "Bader_charge_in_r²SCAN_e": -0.5, "against": "the line of Cl_S(+1) in the same crystal", "shift_eV": {"r²SCAN": -0.11, "HSE06": -0.11, "PBEsol": -0.1}, "agreement_between_methods": "The three methods don't settle the sign, as at least one is within 0.1 eV of zero. They span 0.01 eV, or 9% of their mean size.", "parts_in_r²SCAN_eV": {"initial_state": -0.1, "screening": -0.01}, "alignment_and_images_included_in_r²SCAN_eV": 0.0, "reference_sites_in_r²SCAN": [{"neighbours": "3 W at 2.47 Å and 7 S at 3.16 to 3.17 Å", "Bader_charge_e": -0.51}]}, {"line": "Mo 3d", "atom": "Mo2", "which": "the defect's own Mo", "neighbours_in_r²SCAN": "5 S at 2.39 to 2.40 Å and 1 Cl at 2.46 Å", "Bader_charge_in_r²SCAN_e": 1.21, "against": "the line of Mo_W(0) in the same crystal", "shift_eV": {"r²SCAN": 0.64, "HSE06": 0.67, "PBEsol": 0.62}, "agreement_between_methods": "The three methods agree on the sign. They span 0.05 eV, or 8% of their mean size.", "parts_in_r²SCAN_eV": {"initial_state": 0.68, "screening": -0.04}, "alignment_and_images_included_in_r²SCAN_eV": 0.29, "reference_sites_in_r²SCAN": [{"neighbours": "6 S at 2.40 Å", "Bader_charge_e": 1.22}]}, {"line": "S 2p", "atom": "S7", "which": "the S whose bonds the defect changes most, or one of several such, which is on or near a site of its own, 2.4 Å from the nearest part of the defect", "neighbours_in_r²SCAN": "2 W at 2.39 Å and 1 Mo at 2.40 Å", "Bader_charge_in_r²SCAN_e": -0.65, "against": "the line of S in the perfect crystal", "shift_eV": {"r²SCAN": 0.46, "HSE06": 0.48, "PBEsol": 0.45}, "agreement_between_methods": "The three methods agree on the sign. They span 0.03 eV, or 6% of their mean size.", "parts_in_r²SCAN_eV": {"initial_state": 0.51, "screening": -0.05}, "alignment_and_images_included_in_r²SCAN_eV": 0.29, "reference_sites_in_r²SCAN": [{"neighbours": "3 W at 2.40 Å", "Bader_charge_e": -0.68}]}], "structure_in_r²SCAN": {"shape": "One Cl lies on a 3-fold site of S, with 1 Mo at 2.46 Å, 2 W at 2.46 Å and 7 S at 3.16 to 3.18 Å. One Mo lies on a 6-fold site of W, with 5 S at 2.39 to 2.40 Å and 1 Cl at 2.46 Å. Those two atoms are 2.46 Å apart.", "largest_force_eV_per_Å": 0.01, "triplet_above_the_closed_shell_at_this_structure_and_k_point_eV": 1.2, "nearest_and_most_shifted_atoms": {"columns": "atom, x, y and z (Å from the defect's middle), Bader charge (e), and initial-state shift (eV; Cl 2p, Mo 3d, S 2p and W 4f) from its own site in the perfect crystal, or for one of the defect's own atoms from its reference", "rows": ["Cl1 0.000 -0.925 0.814 -0.50 -0.10", "Mo2 0.000 0.925 -0.814 +1.21 +0.68", "S3 1.564 1.817 -2.390 -0.63 +0.48", "S4 -1.564 1.818 -2.390 -0.63 +0.48", "S5 -1.584 1.828 0.744 -0.65 +0.46", "S6 1.585 1.829 0.745 -0.65 +0.45", "S7 0.000 -0.918 -2.352 -0.65 +0.51", "W8 1.594 -1.841 -0.824 +1.36 +0.72", "W9 -1.595 -1.842 -0.825 +1.36 +0.72", "W10 -1.578 3.637 -0.823 +1.37 +0.41", "W11 1.580 3.637 -0.823 +1.37 +0.40", "W12 3.141 0.903 -0.827 +1.36 +0.44", "W13 -3.141 0.905 -0.828 +1.36 +0.45", "S14 1.582 -3.657 0.743 -0.67 +0.45", "S15 -1.584 -3.659 0.742 -0.67 +0.46", "S16 -3.160 -0.916 0.741 -0.67 +0.46", "S17 3.145 -0.926 -2.394 -0.65 +0.49", "S18 -3.146 -0.925 -2.394 -0.65 +0.49", "S19 1.585 -3.640 -2.396 -0.65 +0.49", "S20 -1.586 -3.641 -2.396 -0.65 +0.49"]}, "references": {"Cl_S(+1)": "One Cl lies on a 3-fold site of S, with 3 W at 2.47 Å and 7 S at 3.16 to 3.17 Å.", "Mo_W(0)": "One Mo lies on a 6-fold site of W, with 6 S at 2.40 Å."}, "primitive_cell_Å": ["3.1530 0.0000 0.0000", "-1.5765 2.7306 0.0000", "0.0000 0.0000 12.3230"], "supercell_matrix": [[0, -4, 0], [1, 0, 1], [-5, -3, 0]], "nearest_image_Å": 12.6}, "run_times": ["r²SCAN relaxation in VASP, with core levels and a triplet's single point, 3 runs (120 atoms): 360 to 752 s each on 16 vCPUs (AMD EPYC).", "r²SCAN relaxation of the perfect cell in VASP, with core levels (120 atoms): 368 s on 16 vCPUs (AMD EPYC).", "r²SCAN single point in VASP, and its Bader charges in critic2, 4 runs (120 atoms): 146 to 216 s each on 16 vCPUs (AMD EPYC).", "r²SCAN single points without a core hole and with each, in VASP, from a semilocal warm-up, 4 runs (120 atoms): 224 to 664 s each on 16 vCPUs (AMD EPYC, Intel Xeon).", "HSE06 single point without a core hole, in VASP, from a semilocal warm-up, 4 runs (120 atoms): 685 to 1,216 s each on 16 vCPUs (AMD EPYC, Intel Xeon).", "HSE06 single point with a core hole, in VASP, from a semilocal warm-up, 6 runs (120 atoms): 799 to 1,303 s each on 16 vCPUs (AMD EPYC, Intel Xeon).", "PBEsol single points without a core hole and with each, in VASP, from a semilocal warm-up, 4 runs (120 atoms): 160 to 261 s each on 16 vCPUs (AMD EPYC, Intel Xeon).", "PBEsol single point without a core hole, in VASP, from a semilocal warm-up (120 atoms): 90 s on 16 vCPUs (Intel Xeon)."]}